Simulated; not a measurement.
{"formula": "HoCoO3", "space_group": "Pnma", "property": "effective masses", "method": {"name": "r²SCAN+U without spin–orbit coupling or phonons, as the bare bands' conductivity masses, averaged over each edge's carriers at 300 K", "program": "Our DFT code and BoltzTraP2 26.3.1"}, "notes": ["A carrier's mass is the harmonic mean over directions.", "The distance to the next band is the least at one k-point, among the states within 0.1 eV of the edge.", "Real 4f levels, which are left out, can lie within the gap, and then take the place of a band edge.", "Coordinates of k are in the reciprocal axes of the conventional cell.", "The remaining notes are on the crystal's structure and ground state.", "Ho is calculated as trivalent, with its 4f electrons held in the core, so their moment and levels are left out. Its PAW file is pslibrary's, regenerated with an added f projector that was set by agreement with VASP.", "In a compound of low-spin Fe, Co or Ni without moments, the gap in r²SCAN+U can be too wide as well as too narrow."], "caution": "Some of these results are doubtful; see the notes after them.", "structure": {"cell": {"a": 5.403, "b": 7.334, "c": 5.105}, "sites": [["Ho", "4c", 0.0714, 0.25, 0.4805], ["Co", "4a", 0, 0, 0], ["O", "4c", 0.4725, 0.25, 0.6], ["O", "8d", 0.1991, 0.5503, 0.6935]], "relaxed_in": "r²SCAN+U (U = 2.3 eV on Co)", "starting_structure": "a measured one from the Crystallography Open Database"}, "values": {"electron_mass_mₑ": 1.4, "electron_masses_by_direction_mₑ": {"along c": 0.96, "along a": 0.97, "along b": 13}, "electron_density_of_states_mass_mₑ": 3.1, "effective_density_of_conduction_states_at_300_K_per_cm3": 1.4e+20, "conduction_bottom_at": "Γ", "distance_to_the_next_conduction_band_eV": 0.0, "hole_mass_mₑ": 6.1, "hole_masses_by_direction_mₑ": {"along a": 5.0, "along b": 5.6, "along c": 9.1}, "hole_density_of_states_mass_mₑ": 21, "effective_density_of_valence_states_at_300_K_per_cm3": 2.5e+21, "valence_top_at": "zone-boundary point k = (0.5, 0, 0.5)", "distance_to_the_next_valence_band_eV": 0.0}, "ground_state": {"method": "r²SCAN+U", "program": "our DFT code", "energy_above_hull_meV_per_atom": 0, "magnetic_order_without_4f_moments": "none"}, "notes_on_the_results": {"notes": ["Two bands meet at the valence top, to within 5 meV.", "HSE06 puts the valence top near k = (0, 0.2, 0.15), so the holes' masses may differ from these.", "The remaining notes are on the crystal's structure and ground state.", "Learned potentials relaxed some other structures of this formula and put them higher, and DFT didn't calculate them, so one may still be lower."], "on_the_method": {"known_error": "We have no test on bands as narrow as its holes', whose masses depend strongly on the functional and the U, and whose real carriers often hop as small polarons."}}, "run_times": {"this_property": ["Our DFT code, r²SCAN+U single point with band energies, 5 runs (20 atoms, 200 k-points): from 14 s (bands at 60 k-points) to 28 s (bands at 320 k-points) on 16 vCPUs (AMD EPYC), summing to 1.8 min.", "Our DFT code, r²SCAN+U single point with band energies (20 atoms, 200 k-points, bands at 7 k-points): 23 s on 4 vCPUs (AMD EPYC).", "BoltzTraP2, band interpolation and Boltzmann transport (20 atoms, 11 bands, 565 irreducible k-points): 20 s on 4 vCPUs (Intel Xeon).", "Together these used 31 vCPU-minutes."]}}